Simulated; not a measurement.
{"formula": "Zr3Ir2CuAl3", "space_group": "P-62m", "property": "Bader charges", "method": {"name": "r²SCAN, with Bader's analysis of the density", "program": "our DFT code", "known_error": "In our tests on over 100 crystals, our DFT code's and VASP's mean charges of an element differed by 0.01 e in the median, and by about 0.3 e at most, in perchlorates, where our DFT code's match a calculation with all the electrons."}, "notes": ["A Bader charge is not an oxidation state: in a salt it's usually smaller, and in an alloy it also counts how the atoms share the space.", "Our own script averages the atoms' charges, and gives any maximum of the density on a bond between two like atoms of a non-metal or metalloid to those atoms.", "Electrons between the atoms, as in an electride, count as an atom's unless the density has a maximum there.", "The values leave out spin–orbit coupling."], "structure": {"cell": {"a": 7.158, "c": 3.465}, "sites": [["Zr", "3f", 0.4053, 0, 0], ["Ir", "2d", "1/3", "2/3", 0.5], ["Cu", "1a", 0, 0, 0], ["Al", "3g", 0.7466, 0, 0.5]], "relaxed_in": "r²SCAN", "starting_structure": "a calculated one from the Open Quantum Materials Database"}, "values": {"mean_charges_e": {"Zr": 1.65, "Ir": -2.98, "Cu": -2.57, "Al": 1.19}, "mean_basin_volumes_Å3": {"Zr": 13.6, "Ir": 28.8, "Cu": 24.2, "Al": 10.4}}, "ground_state": {"method": "r²SCAN", "program": "our DFT code", "energy_above_hull_meV_per_atom": 43, "magnetic_order": "none"}, "run_times": {"this_property": ["Our DFT code, r²SCAN single point with Bader charges (9 atoms, 686 k-points): 37 s on 4 vCPUs (AMD EPYC)."]}}